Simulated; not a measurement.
{"material": "amorphous SiO₂/largely crystalline HfO₂ with an oxide layer of Lu, at 3.6×10¹⁴ cations/cm²", "family": "thinner and thicker dipole layers between amorphous silica and largely crystalline hafnia", "design": {"dopant": "Lu", "codopant": null, "share": 50, "cations": 4}, "added_cations_1e14_per_cm2": {"Lu": 3.63}, "method": "Learned potentials made this structure. NEP89 quenched the two films, and PET-MAD relaxed them, and then, with every mass set to 25 u, melted the middle of the stack at 5000 K, held it at 3200 K for 4.5 ps, cooled it to 1400 K in 9 ps and then to 100 K, and relaxed it. r²SCAN at 500 eV (PAW, Γ point, dipole correction) then relaxed it for up to 12 steps, towards 0.12 eV/Å. Atoms tagged 0 stayed where the potentials put them, and those tagged 2 moved as one body. The undoped stacks' and crystalline oxides' values were calculated beforehand in the DFT code, with the same PAW files. A threshold shift is the vacuum step of a blank, which is the same stack with a layer of HfO₂, less this stack's. The blank's layer has as many cations as this one. What HSE06 adds to the blank is taken from a blank with eight. No cell was tested for whether bonds still join the silica to the hafnia.", "check_against_measurements": "At this dose the method failed its check. With La, Al and Y, mean shifts from the blank were 0.165 V off, where predicting no shift gives 0.166, though the three came out in the measured order. From the stack with no layer, which wasn't the check's zero, they were 0.05 V off. The measured values were interpolated or scaled from other doses, and the other elements and quantities are unchecked at this one. No measured shift was compared for Lu.", "limits": "There is no silicon channel, gate metal or fixed charge, and the layer was put at the interface by hand. The potentials have no explicit long-range electrostatics. PET-MAD's energies favour large dipoles more than r²SCAN's do, so it probably exaggerates differences between layers. The slab's free faces can set its gap. The melt's height is fixed by an assumed volume for each oxide, which the added thickness mostly repeats.", "note": "This is one small glass. Its step scatters from glass to glass by 0.6 to 1.2 V, depending on the layer, so only the mean of many is a prediction. A state's shares are as the DFT code divides it among the atoms, and another division would give other shares.", "zero_of_the_shifts": "The blank only adds HfO₂ to HfO₂, which should shift nothing, yet its vacuum step lies 0.21 ± 0.05 V from that of the stack with no layer, for an unknown cause. So the zero of these shifts is unsure by about that much, and those from the blank were mostly more negative than the measured ones. This layer's mean shift is negative from the blank and positive from the stack with no layer, so the calculation doesn't show which way it moves a threshold.", "threshold_shift_of_all_cells_V": {"mean": -0.047, "standard_error": 0.087, "cells": 128, "mean_from_the_stack_with_no_layer": 0.166}, "r2SCAN": {"vacuum_step_hafnia_less_silica_eV": -2.594, "slab_gap_eV": 3.503, "highest_filled_state_shares": {"O": 0.93, "Si": 0.04, "Hf": 0.0, "Lu": 0.03}, "lowest_empty_state_shares": {"O": 0.39, "Si": 0.0, "Hf": 0.61, "Lu": 0.0}, "threshold_shift_V": 0.348, "largest_force_left_eV_per_angstrom": 0.115, "dopants": {"Lu": {"effective_coordination_number": 4.61, "oxygen_bond_angstrom": 2.178, "share_of_its_oxygens_on_Si": 0.8, "share_of_its_oxygens_on_Hf": 0.5}}, "Si_O_Si_bridges": 40, "oxygens_on_one_Si": 16, "O_O_bonds": 0}, "structure_from_the_learned_potentials": {"cell_angstrom": [10.5, 10.5, 28.0], "elements": "O O O O Si Si O Si Si Si Si O O Si O O O O Si O O O Si O O O Si Si O Si Si Si Si O O O O Si O O O Si O Si O O O O Si O O O O O O Si Si O Si O O O O O Si O O O O Si O O Hf O O O O O O O O O O O O O O Hf O Hf O Hf O O Hf O O O O O Hf Hf O Hf O O O O O Hf O Hf Hf Hf O Hf O Hf O Hf O O O O O O Hf Hf Hf O Hf O O O Hf Hf Hf O O O O Hf Hf O Lu Lu O O O Lu O O Lu O", "tags": "1110011010111111010010010010010001010111011110111000001101001110101001011121111211222112221122121211212122222221122212121212111222121121211211121111111111", "positions_angstrom": [[1.169, 4.534, 11.275], [0.546, 6.801, 10.248], [9.945, 8.908, 11.984], [1.158, 9.436, 7.364], [10.282, 9.322, 8.17], [5.195, 4.981, 15.266], [3.89, 5.87, 15.59], [3.871, 9.848, 6.678], [4.521, 2.353, 14.398], [7.702, 5.45, 6.629], [4.206, 0.064, 9.558], [3.739, 6.842, 10.82], [2.555, 6.119, 13.15], [0.447, 7.598, 11.642], [4.254, 8.111, 13.208], [9.231, 0.517, 14.024], [6.388, 6.367, 6.43], [2.006, 0.425, 13.143], [8.786, 3.986, 9.022], [4.925, 8.612, 6.508], [10.255, 4.613, 9.074], [4.45, 1.598, 8.999], [5.206, 7.167, 7.191], [9.219, 0.911, 11.028], [5.641, 7.363, 8.756], [8.546, 9.056, 5.59], [3.234, 7.368, 12.263], [4.771, 2.083, 7.486], [7.656, 3.997, 5.895], [1.015, 5.213, 9.865], [1.164, 9.407, 5.752], [3.706, 4.853, 8.086], [9.131, 0.048, 5.993], [4.828, 5.048, 9.337], [3.899, 6.18, 7.151], [8.331, 3.428, 10.454], [9.299, 10.493, 7.623], [8.545, 2.301, 11.607], [7.992, 9.109, 10.213], [6.402, 6.076, 15.181], [9.624, 7.906, 7.709], [9.312, 9.839, 10.756], [0.576, 5.123, 17.96], [9.446, 2.123, 14.248], [5.493, 9.71, 10.056], [0.422, 7.996, 5.344], [3.338, 0.232, 10.906], [6.237, 7.205, 11.058], [5.14, 6.52, 10.036], [3.931, 3.467, 7.254], [6.352, 2.299, 7.354], [4.395, 0.877, 6.443], [0.125, 0.099, 5.286], [2.744, 9.601, 5.493], [1.42, 8.055, 14.843], [3.164, 1.096, 12.268], [9.46, 7.758, 6.074], [1.89, 8.282, 11.977], [7.792, 2.586, 6.7], [8.871, 6.288, 5.854], [5.048, 3.886, 14.089], [0.355, 2.601, 14.92], [5.653, 4.244, 16.687], [8.246, 1.367, 5.711], [6.554, 8.846, 10.976], [8.867, 2.793, 7.912], [2.856, 2.634, 12.046], [2.251, 5.004, 8.785], [7.91, 5.144, 8.235], [1.271, 6.636, 14.089], [3.472, 9.816, 8.266], [0.026, 9.572, 9.715], [1.726, 2.115, 16.39], [0.064, 6.696, 12.972], [1.459, 9.453, 22.711], [5.707, 5.765, 18.759], [6.39, 9.509, 15.406], [5.614, 1.755, 15.459], [5.927, 7.634, 17.181], [6.701, 5.954, 22.714], [3.096, 9.384, 19.039], [5.607, 2.312, 18.28], [1.773, 7.702, 20.894], [9.516, 9.458, 22.661], [9.513, 5.962, 22.668], [8.111, 2.558, 15.026], [8.392, 2.421, 19.113], [5.554, 0.705, 22.282], [4.303, 4.212, 20.701], [8.145, 5.958, 21.192], [5.617, 9.698, 18.485], [4.478, 7.699, 18.583], [4.303, 0.705, 20.696], [7.029, 4.207, 20.898], [7.12, 5.954, 17.351], [7.028, 0.706, 20.898], [3.183, 6.017, 18.833], [4.259, 5.965, 22.659], [8.569, 5.989, 19.006], [0.939, 0.142, 15.959], [5.557, 4.206, 22.285], [4.327, 0.772, 18.635], [7.027, 7.707, 20.9], [4.336, 4.074, 18.496], [1.776, 0.705, 20.894], [9.556, 0.706, 20.708], [9.515, 2.456, 22.663], [6.702, 9.457, 22.714], [1.774, 4.209, 20.888], [2.891, 9.454, 21.178], [4.26, 9.457, 22.651], [9.505, 0.76, 18.582], [1.875, 9.361, 17.213], [0.311, 0.704, 22.289], [9.555, 4.209, 20.709], [5.553, 7.706, 22.286], [3.069, 0.682, 17.09], [0.311, 4.205, 22.289], [8.443, 7.683, 17.059], [0.309, 7.703, 22.292], [0.335, 9.707, 18.531], [1.458, 5.951, 22.712], [8.396, 9.406, 19.036], [1.458, 2.458, 22.705], [3.405, 8.007, 16.846], [0.213, 2.283, 17.896], [7.052, 2.515, 16.742], [2.894, 5.956, 21.18], [8.143, 9.456, 21.19], [4.261, 2.457, 22.65], [9.628, 4.077, 18.583], [6.702, 2.456, 22.71], [0.916, 7.539, 17.485], [3.204, 2.452, 19.168], [8.146, 2.456, 21.188], [9.765, 7.797, 18.577], [2.892, 2.458, 21.176], [8.037, 0.71, 17.126], [8.206, 4.201, 17.142], [9.556, 7.703, 20.708], [2.812, 3.918, 17.139], [2.104, 5.882, 16.902], [7.136, 9.321, 17.216], [4.303, 7.705, 20.698], [1.517, 3.734, 13.1], [4.999, 7.869, 15.111], [2.982, 2.553, 14.846], [7.21, 1.971, 12.357], [9.669, 2.842, 12.748], [6.86, 0.467, 13.767], [4.589, 1.18, 13.231], [6.734, 9.411, 12.45], [0.561, 9.834, 13.936], [1.132, 5.399, 15.11]]}, "structure_after_r2SCAN": {"cell_angstrom": [10.5, 10.5, 28.0], "elements": "O O O O Si Si O Si Si Si Si O O Si O O O O Si O O O Si O O O Si Si O Si Si Si Si O O O O Si O O O Si O Si O O O O Si O O O O O O Si Si O Si O O O O O Si O O O O Si O O Hf O O O O O O O O O O O O O O Hf O Hf O Hf O O Hf O O O O O Hf Hf O Hf O O O O O Hf O Hf Hf Hf O Hf O Hf O Hf O O O O O O Hf Hf Hf O Hf O O O Hf Hf Hf O O O O Hf Hf O Lu Lu O O O Lu O O Lu O", "tags": "1110011010111111010010010010010001010111011110111000001101001110101001011121111211222112221122121211212122222221122212121212111222121121211211121111111111", "positions_angstrom": [[1.164, 4.453, 11.271], [0.583, 6.742, 10.285], [9.885, 8.818, 11.945], [1.158, 9.436, 7.364], [10.282, 9.322, 8.17], [5.202, 4.65, 15.269], [3.892, 5.525, 15.6], [3.871, 9.848, 6.678], [4.505, 2.052, 14.419], [7.702, 5.45, 6.629], [4.2, 0.061, 9.543], [3.727, 6.866, 10.824], [2.576, 6.112, 13.163], [0.427, 7.543, 11.656], [4.248, 8.093, 13.236], [9.241, 0.356, 13.959], [6.388, 6.367, 6.43], [1.858, 0.46, 13.034], [8.786, 3.986, 9.022], [4.925, 8.612, 6.508], [10.254, 4.598, 9.083], [4.45, 1.598, 8.999], [5.206, 7.167, 7.191], [9.193, 0.856, 10.989], [5.641, 7.363, 8.756], [8.546, 9.056, 5.59], [3.228, 7.368, 12.275], [4.771, 2.083, 7.486], [7.656, 3.997, 5.895], [1.025, 5.164, 9.867], [1.164, 9.407, 5.752], [3.706, 4.853, 8.086], [9.131, 0.048, 5.993], [4.814, 5.044, 9.344], [3.899, 6.18, 7.151], [8.34, 3.387, 10.459], [9.299, 10.493, 7.623], [8.498, 2.223, 11.589], [7.986, 9.053, 10.118], [6.4, 5.746, 15.171], [9.624, 7.906, 7.709], [9.285, 9.782, 10.716], [0.531, 4.743, 17.898], [9.424, 1.953, 14.242], [5.472, 9.694, 10.075], [0.422, 7.996, 5.344], [3.276, 0.21, 10.856], [6.241, 7.155, 11.041], [5.122, 6.513, 10.026], [3.931, 3.467, 7.254], [6.352, 2.299, 7.354], [4.395, 0.877, 6.443], [0.125, 0.099, 5.286], [2.744, 9.601, 5.493], [1.425, 7.944, 14.947], [3.131, 1.038, 12.232], [9.46, 7.758, 6.074], [1.851, 8.27, 12.044], [7.792, 2.586, 6.7], [8.871, 6.288, 5.854], [5.056, 3.565, 14.094], [0.313, 2.422, 14.959], [5.65, 3.894, 16.683], [8.246, 1.367, 5.711], [6.564, 8.792, 10.911], [8.867, 2.793, 7.912], [2.948, 2.612, 12.105], [2.251, 5.004, 8.785], [7.91, 5.144, 8.235], [1.29, 6.543, 14.12], [3.472, 9.816, 8.266], [0.036, 9.542, 9.719], [1.68, 1.777, 16.381], [0.076, 6.68, 13.024], [1.432, 9.064, 22.682], [5.691, 5.389, 18.748], [6.424, 9.174, 15.367], [5.609, 1.422, 15.456], [5.933, 7.283, 17.189], [6.675, 5.566, 22.684], [3.062, 9.002, 19.008], [5.551, 1.933, 18.255], [1.747, 7.313, 20.865], [9.49, 9.069, 22.632], [9.486, 5.573, 22.639], [8.07, 2.295, 15.04], [8.33, 2.042, 19.079], [5.527, 0.316, 22.253], [4.277, 3.823, 20.672], [8.119, 5.569, 21.162], [5.599, 9.365, 18.428], [4.441, 7.371, 18.548], [4.277, 0.316, 20.667], [7.002, 3.818, 20.869], [7.107, 5.598, 17.348], [7.001, 0.317, 20.868], [3.163, 5.667, 18.812], [4.233, 5.576, 22.63], [8.54, 5.629, 18.994], [0.869, -0.106, 15.886], [5.531, 3.817, 22.256], [4.26, 0.384, 18.6], [7.001, 7.318, 20.871], [4.325, 3.695, 18.477], [1.75, 0.316, 20.865], [9.529, 0.317, 20.678], [9.489, 2.067, 22.633], [6.676, 9.068, 22.684], [1.747, 3.82, 20.859], [2.865, 9.065, 21.148], [4.234, 9.068, 22.622], [9.479, 0.389, 18.547], [1.816, 8.989, 17.036], [0.284, 0.315, 22.26], [9.528, 3.82, 20.68], [5.526, 7.317, 22.257], [2.993, 0.299, 17.068], [0.285, 3.816, 22.26], [8.456, 7.322, 17.022], [0.282, 7.314, 22.263], [0.291, 9.345, 18.389], [1.431, 5.562, 22.683], [8.375, 9.027, 19.021], [1.432, 2.069, 22.676], [3.431, 7.7, 16.793], [0.178, 1.925, 17.923], [7.046, 2.162, 16.773], [2.867, 5.567, 21.151], [8.117, 9.068, 21.161], [4.234, 2.068, 22.621], [9.611, 3.695, 18.561], [6.675, 2.067, 22.68], [0.946, 7.159, 17.523], [3.161, 2.068, 19.142], [8.119, 2.067, 21.159], [9.752, 7.427, 18.544], [2.866, 2.069, 21.146], [8.036, 0.345, 17.088], [8.188, 3.847, 17.146], [9.529, 7.314, 20.678], [2.788, 3.579, 17.157], [2.098, 5.516, 16.913], [7.138, 8.96, 17.177], [4.276, 7.316, 20.669], [1.439, 3.57, 13.072], [5.012, 7.55, 15.1], [2.996, 2.231, 14.932], [7.186, 1.845, 12.366], [9.625, 2.73, 12.768], [6.881, 0.284, 13.77], [4.528, 0.932, 13.214], [6.818, 9.314, 12.386], [0.551, 9.684, 13.832], [1.135, 5.252, 15.067]]}, "run_times": ["melt and quench of 2 cells with the learned potential PET-MAD, 64 runs (154 atoms): 1,735 to 4,875 s each on 4 vCPUs (AMD EPYC, Intel Xeon).", "r²SCAN relaxation, 128 runs (154 atoms): 93 to 988 s each on 16 vCPUs (AMD EPYC, Intel Xeon).", "HSE06 single point, 4 runs (154 atoms): 385 to 633 s each on 16 vCPUs (AMD EPYC, Intel Xeon)."]}